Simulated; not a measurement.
{"formula": "Hf2SnC", "space_group": "P6_3/mmc", "property": "core-level shift in X-ray photoemission", "of": {"line": "C 1s", "reference": "graphite, in space group 194"}, "method": {"name": "r²SCAN without spin–orbit coupling, with a core electron lifted to the Fermi level on one atom in a supercell of 72 atoms, and the valence electrons relaxed (ΔSCF). Our own script subtracts the reference crystal's result", "program": "VASP 6.6.1", "known_error": "In our tests on 43 lines of metals it missed the measured shifts by 0.3 eV on average, and Pd's and Pt's in intermetallics were about 0.6 too high."}, "notes": ["A positive shift is a higher binding energy than the reference's. The initial-state part is from the level's depth in the ground state, and the screening part is positive where the hole is screened less well than in the reference. Satellites, vibrations and surfaces are left out.", "The level's depth is from the crystal's own cell, and the screening part from two runs of the supercell with the same settings, with the hole and without. There the hole's atom is a species of its own, and the others may have softer PAW files.", "The reference was calculated at its measured structure."], "values": {"binding_energy_from_the_fermi_level_eV": 282.48, "binding_energy_shift_eV": -1.92, "initial_state_part_eV": -0.77, "screening_part_eV": -1.15, "counted_from": "the Fermi level", "reference_counted_from": "the Fermi level"}, "structure": {"cell": {"a": 3.329, "c": 14.432}, "sites": [["Hf", "4f", "1/3", "2/3", 0.585], ["Sn", "2c", "1/3", "2/3", 0.25], ["C", "2a", 0, 0, 0]], "relaxed_in": "r²SCAN", "starting_structure": "a calculated one from the Materials Project"}, "ground_state": {"method": "r²SCAN", "program": "our DFT code", "energy_above_hull_meV_per_atom": 0, "magnetic_order": "none"}, "run_times": {"this_property": ["VASP, r²SCAN ground state with its core levels, 2 runs: 23 s (4 atoms, 7,290 k-points) and 80 s (8 atoms, 900 k-points) on 16 vCPUs (AMD EPYC).", "VASP, r²SCAN ΔSCF core-level binding energy from a ground state and a core-hole run, 2 runs (48 k-points): 6.3 min (96 atoms) and 22 min (72 atoms) on 16 vCPUs (AMD EPYC).", "Together these used 7.9 vCPU-hours.", "Its runs, timed or not, include those on its reference."]}}